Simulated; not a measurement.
{"formula": "CrGeSbO6", "space_group": "P4_2nm", "property": "lattice thermal conductivity", "of": {"temperature_K": 300}, "method": {"name": "the phonons' Boltzmann equation with three-phonon, four-phonon and isotope scattering but none by spins, and wave-like tunnelling between branches, on forces from r²SCAN+U", "program": "The DFT code, phono3py 4.13 and FourPhonon 1.3, with our own scripts for the force constants", "known_error": "In our test of r²SCAN near 300 K on 44 crystals that are bonded in three dimensions, it lay typically 13% above single crystals' measured values and 50% above polycrystals', and one in ten was off by a factor of 2. None of those was a metal or a magnet, or held hydrogen."}, "notes": ["The conductivity is a mean over directions, for the perfect lattice as it is at 0 K, whether or not that survives to this temperature.", "The force constants were fitted to the forces in 40 randomly displaced supercells, with Born charges found by perturbation theory with PBEsol+U, on the crystal as relaxed in that, with a U of 2.8 eV on Cr.", "The strongest bonds set the cubic forces' share, which says little of a loosely held atom.", "The carriers' medians are weighted by the heat that each mode carries, and that of the free path needn't be the product of the other two. These medians follow whichever modes still carry the heat, so more scattering can raise them.", "Branches are counted from the lowest at each wavevector.", "The phonons' mesh has 405 wavevectors, and a listed mode's share of the heat is that of all its equivalent wavevectors together. The modes nearest Γ also stand for the longer waves that the mesh misses, so their shares, and those of the lowest frequencies, depend on the mesh.", "Tunnelling between branches is in the conductivity, and is left out of the shares of the heat and of the medians.", "The grains' walls are taken to scatter every phonon. The values by axis within one grain include tunnelling.", "The crystal is taken as perfectly ordered, and any mixing of its elements on one kind of site, as in a solid solution, would usually lower the conductivity, and greatly if their masses differ widely.", "The heat capacity and the diffusivity too are the vibrations' alone.", "Wavevectors q are in the reciprocal axes of the conventional cell.", "The values leave out spin–orbit coupling.", "The remaining notes are on the crystal's structure and ground state.", "In our tests on oxides, the gap in r²SCAN with a U missed measured ones by 0.5 eV on average, and was about as often too wide as too narrow.", "r²SCAN+U can choose the wrong magnetic order, or give one to a crystal that really has none."], "values": {"conductivity_W_per_m_K": 34, "conductivity_by_axis_W_per_m_K": {"a": 31, "b": 31, "c": 39}, "isotopically_pure_conductivity_W_per_m_K": 35, "conductivity_in_100_nm_grains_W_per_m_K": 16, "conductivity_by_axis_within_one_100_nm_grain_W_per_m_K": {"a": 16, "b": 16, "c": 16}, "frequency_below_which_heat_is_carried_in_100_nm_grains_cm-1": {"50%": 136, "90%": 305}, "percent_of_heat_by_the_lowest_three_branches_in_100_nm_grains": 55, "lattice_thermal_diffusivity_mm2_per_s": 12, "isochoric_heat_capacity_MJ_per_m3_K": 2.81, "heat_carriers": {"median_free_path_nm": 120, "median_speed_km_per_s": 4.3, "median_lifetime_ps": 22, "percent_of_heat_capacity_that_carries_half_the_heat": 1.0}, "frequency_below_which_heat_is_carried_cm-1": {"50%": 97, "90%": 221}, "percent_of_heat_by_frequency_cm-1": {"0 to 50": 16, "50 to 100": 36, "100 to 150": 26, "150 to 200": 11, "200 to 250": 3, "250 to 300": 3, "300 to 350": 3, "over 350": 2}, "percent_of_heat_by_branch": {"1": 32, "2": 19, "3": 22, "4": 4, "5": 8, "6": 2, "7 to 54": 13}, "modes_that_carry_the_most_heat": [{"branch": 3, "at": "q = (1/9, 0, 1/5)", "equivalent_wavevectors": 8, "frequency_cm-1": 90, "speed_km_per_s": 8.1, "lifetime_ps": 39, "percent_of_heat": 5.3}, {"branch": 3, "at": "q = (0, 0, 1/5)", "equivalent_wavevectors": 2, "frequency_cm-1": 68, "speed_km_per_s": 9.0, "lifetime_ps": 110, "percent_of_heat": 5.1}, {"branch": 1, "at": "q = (1/9, 0, 0)", "equivalent_wavevectors": 4, "frequency_cm-1": 38, "speed_km_per_s": 4.5, "lifetime_ps": 150, "percent_of_heat": 4.0}, {"branch": 3, "at": "q = (1/9, 0, 0)", "equivalent_wavevectors": 4, "frequency_cm-1": 57, "speed_km_per_s": 6.9, "lifetime_ps": 57, "percent_of_heat": 3.4}, {"branch": 1, "at": "q = (1/9, 0, 1/5)", "equivalent_wavevectors": 8, "frequency_cm-1": 48, "speed_km_per_s": 4.3, "lifetime_ps": 77, "percent_of_heat": 3.0}, {"branch": 1, "at": "q = (1/9, 1/9, 1/5)", "equivalent_wavevectors": 8, "frequency_cm-1": 49, "speed_km_per_s": 3.9, "lifetime_ps": 94, "percent_of_heat": 2.7}, {"branch": 1, "at": "q = (2/9, 1/9, 1/5)", "equivalent_wavevectors": 16, "frequency_cm-1": 76, "speed_km_per_s": 4.6, "lifetime_ps": 33, "percent_of_heat": 2.1}, {"branch": 2, "at": "q = (0, 0, 1/5)", "equivalent_wavevectors": 2, "frequency_cm-1": 34, "speed_km_per_s": 4.6, "lifetime_ps": 180, "percent_of_heat": 2.0}], "heat_capacity_weighted_anharmonic_linewidth_percent_of_frequency": 0.67, "cubic_forces_at_classical_thermal_displacements_percent_of_harmonic": 12, "four_phonon_percent_of_heat_carrying_phonons_scattering": 2, "tunnelling_percent_of_conductivity": 1}, "structure": {"cell": {"a": 4.536, "c": 8.993}, "sites": [["Cr", "2a", 0, 0, 0], ["Ge", "2a", 0, 0, 0.3327], ["Sb", "2a", 0, 0, 0.6668], ["O", "4c", 0.19, 0.19, 0.1725], ["O", "4c", 0.1914, 0.1914, 0.494], ["O", "4c", 0.2018, 0.2018, 0.8328]], "relaxed_in": "r²SCAN+U (U = 1 eV on Cr)", "starting_structure": "a calculated one from the Materials Project"}, "ground_state": {"method": "r²SCAN+U", "program": "dft", "energy_above_hull_meV_per_atom": 0, "magnetic_order": "antiferromagnetic"}, "notes_on_the_results": {"notes": ["The forces are those of the antiferromagnetic state that was calculated, at 0 K. Its spins then have less symmetry than the crystal, so the fit averages the force constants over their domains, and misses the harmonic forces by 0.9%. Heat that the spins carry is left out, and so is their scattering of phonons. That scattering would lower the lattice's part, above all where the spins are disordered. In our test at 300 K, MnF₂, MnO and MnTe, and NiO and Fe₂O₃ with a U, came out at 0.7 to 1.4 times their measured conductivities, but Cr₂O₃ at 3.4 times.", "The conductivity would be 2% higher without four-phonon scattering, and 1% higher in the relaxation-time approximation.", "Our own correction for the longest sound waves, which phono3py's mesh samples poorly, gives 14% of the conductivity.", "By the fitted force constants, the lowest optical mode at Γ is 134 cm⁻¹, moving the atoms mostly perpendicular to c, with 64% of its kinetic energy on Sb and 26% on Ge; and the lowest mode of the waves that double the cell, at Z, is 80 cm⁻¹, moving the atoms mostly perpendicular to c, with 42% of its kinetic energy on Sb, 23% on O, 22% on Ge and 13% on Cr. A mode can be low because its atoms are heavy, so these shares needn't show which atom is held most loosely.", "A separate calculation of its harmonic spectrum, by frozen waves, found no imaginary mode at its own wavevectors."]}, "run_times": {"this_property": ["Drawing of randomly displaced supercells: 4 s on 4 vCPUs (AMD EPYC).", "r²SCAN+U single point, 44 runs (spin-polarised): from 23 s (108 atoms, 3 k-points) to 2.6 min (180 atoms, 2×2×2 k-mesh) on 16 vCPUs (AMD EPYC), summing to 38 min.", "PBEsol+U single point (36 atoms, 24 k-points, spin-polarised): 28 s on 4 vCPUs (AMD EPYC).", "PBEsol+U single point (36 atoms, 96 k-points, spin-polarised): 36 s on 16 vCPUs (AMD EPYC).", "PBEsol+U relaxation (36 atoms, 24 k-points, spin-polarised, 6 steps): 21 s on 16 vCPUs (AMD EPYC).", "PBEsol+U single point with band energies, 2 runs (36 atoms, 96 k-points, spin-polarised): 43 s (bands at 20 k-points) and 66 s (bands at 67 k-points) on 16 vCPUs (AMD EPYC).", "PBEsol+U DFPT permittivity and Born charges with their ground state (36 atoms, 54 k-points, further k-points of its own for the field's response, spin-polarised): 1.7 min on 16 vCPUs (AMD EPYC).", "phono3py and FourPhonon, phonon Boltzmann transport with three-phonon scattering and randomly sampled four-phonon processes, after a fit of force constants to given forces (18 atoms, 405 three-phonon q-points): 2.9 min on 16 vCPUs (AMD EPYC).", "Together these used 12 vCPU-hours."]}}